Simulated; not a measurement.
{"formula": "TiNi3Al2", "space_group": "P4/mmm", "property": "electric field gradients and quadrupole couplings", "method": {"name": "r²SCAN", "program": "our DFT code", "known_error": "In our tests on 74 crystals, none a known magnet or with a U, 83 quadrupole couplings lay typically 10% from the measured ones, but small ones can be far off, and in four salts with nearly degenerate d orbitals Fe's Mössbauer splittings were mostly 1.6 to 3 times too large."}, "notes": ["The gradients are for atoms at rest. Vzz is the tensor's principal value of largest size. A coupling is the size of eQVzz/h, for the isotope's tabulated quadrupole moment Q (Stone, IAEA, INDC(NDS)-0833, 2021). A site's number counts its element's sites in the structure's order.", "The gradients are those of the magnetic state, whose order, uneven filling of the orbitals or slight distortion can give a site a gradient or an asymmetry that the structure's symmetry forbids. Where it makes a site's atoms differ, the largest is given. An NQR line leaves out the hyperfine field of that order, which would split it.", "The remaining notes are on the crystal's structure and ground state.", "r²SCAN can give a metal moments that are too large, or that the real one lacks, and can choose the wrong order."], "caution": "Some of these results are doubtful; see the notes after them.", "structure": {"cell": {"a": 2.83, "c": 9.182}, "sites": [["Ti", "1a", 0, 0, 0], ["Ni", "1d", 0.5, 0.5, 0.5], ["Ni", "2h", 0.5, 0.5, 0.1872], ["Al", "2g", 0, 0, 0.3409]], "relaxed_in": "r²SCAN", "starting_structure": "a calculated one from the Alexandria database"}, "values": {"sites": {"Ti": {"Vzz_1e21_V_per_m2": null}, "Ni1": {"Vzz_1e21_V_per_m2": 0.13, "asymmetry": 0.0, "isotope": "61Ni", "quadrupole_coupling_size_MHz": 0.498, "highest_NQR_line_MHz": 0.249}, "Ni2": {"Vzz_1e21_V_per_m2": -0.6, "asymmetry": 0.0, "isotope": "61Ni", "quadrupole_coupling_size_MHz": 2.36, "highest_NQR_line_MHz": 1.18}, "Al": {"Vzz_1e21_V_per_m2": 0.12, "asymmetry": 0.0, "Vzz_axis": "along c", "isotope": "27Al", "quadrupole_coupling_size_MHz": 0.424, "highest_NQR_line_MHz": 0.127}}}, "ground_state": {"method": "r²SCAN", "program": "our DFT code", "energy_above_hull_meV_per_atom": 71, "magnetic_order": "antiferromagnetic", "kind_of_order_is_decided_in_this_method": false}, "notes_on_the_results": {"notes": ["In 10²¹ V/m², Vzz comes out as +0.09 (asymmetry 0.00) at Ti. That isn't given as a value, since it changes much with the k-points.", "At Al, a coarser mesh of k-points changes the gradient by 9%.", "By Löwdin's projections, Al's p orbital along the axis of Vzz holds 0.90 electrons, and the two across it 0.83 each on average. These counts move charge from anions to cations, so they compare only between sites with like neighbours, and to about 0.03 electron. In our tests an imbalance of under 0.2 electron followed the gradient poorly.", "The gradient at Ni1 and Ni2 is less sure than the known error says. In our repeats of gradients over 0.3 × 10²¹ V/m² that passed our other checks, our DFT code's and VASP's sizes differed by over a quarter at 17 of 48 sites of Ni and 12 of 44 of Ir, against 4% of all others.", "At Ni1 and Ni2, a coarser mesh of k-points may change the gradient by up to a quarter, or by 0.04 × 10²¹ V/m² where it is small.", "The remaining notes are on the crystal's structure and ground state.", "Another structure of this formula, one from Alexandria in space group P-3m1, lies 59 meV per atom below the crystal.", "The magnetic order is undecided, since the lowest states are too close to rank with confidence."]}, "run_times": {"this_property": ["Our DFT code, r²SCAN single point with electric field gradients, 2 runs (12 atoms, spin-polarised): 22 s (576 k-points) and 44 s (1,296 k-points) on 16 vCPUs.", "Our DFT code, r²SCAN single point (12 atoms, 648 k-points, spin-polarised): 28 s on 16 vCPUs (Intel Xeon).", "Together these used 25 vCPU-minutes."]}}